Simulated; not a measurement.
{"formula": "K3NbSe4", "space_group": "Pnma", "property": "band gap", "method": {"name": "HSE06, without phonons or spin–orbit coupling, but for the values that name the coupling", "program": "dft", "known_error": "In our tests on 150 semiconductors to which it gave 1 to 4 eV, HSE06 missed the measured gap by 0.3 eV on average, and was up to about 1 eV too narrow in ionic ones."}, "structure": {"cell": {"a": 9.597, "b": 11.005, "c": 9.659}, "sites": [["K", "4c", 0.1298, 0.25, 0.0886], ["K", "8d", 0.0562, 0.5457, 0.2923], ["Nb", "4c", 0.2122, 0.25, 0.5156], ["Se", "4c", 0.19, 0.25, 0.7624], ["Se", "4c", 0.4824, 0.25, 0.0848], ["Se", "8d", 0.1657, 0.5698, 0.9479]], "relaxed_in": "r²SCAN+rVV10", "starting_structure": "a calculated one from the Materials Project"}, "values": {"band_gap_eV": 2.66, "gap_type": "direct", "valence_top_at": "Γ", "conduction_bottom_at": "Γ", "least_direct_gap_eV": 2.66, "band_gap_with_spin_orbit_eV": 2.64}, "ground_state": {"method": "r²SCAN+rVV10", "program": "dft", "energy_above_hull_meV_per_atom": 0, "band_gap_eV": 2.13, "magnetic_order": "none"}, "notes_on_the_results": {"notes": ["The gap with spin–orbit coupling is HSE06's, less the 0.02 eV that the coupling takes from the gap in r²SCAN on this structure."]}, "run_times": {"this_property": ["HSE06 single point with band energies (32 atoms, 4 k-points, bands at 4 k-points): 42 s on 32 vCPUs (AMD EPYC).", "r²SCAN single point (32 atoms, 8 k-points): 24 s on 4 vCPUs (AMD EPYC).", "r²SCAN single point (32 atoms, 36 k-points): 13 s on 16 vCPUs (AMD EPYC).", "r²SCAN single point with band energies (32 atoms, 8 k-points, bands at 46 k-points): 27 s on 16 vCPUs (AMD EPYC).", "r²SCAN single point with band energies (32 atoms, 8 k-points, bands at 4 k-points): 27 s on 4 vCPUs (AMD EPYC).", "r²SCAN+SOC single point with band energies (32 atoms, 8 k-points, with a search for the band edges over many further k-points): 49 s on 16 vCPUs (AMD EPYC).", "Together these used 50 vCPU-minutes.", "Of these, the runs added for a study of the band edges with spin–orbit coupling (methods run: r²SCAN, r²SCAN+SOC) used 27 vCPU-minutes.", "A calculation may also rest on runs that weren't added for it."]}}